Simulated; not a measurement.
{"formula": "Ba3SrIrO6", "space_group": "R-3c", "property": "Mössbauer parameters", "of": {"nucleus": "193Ir"}, "method": {"name": "r²SCAN", "program": "dft", "known_error": "These runs use the DFT code's usual PAW data, as the ground state did."}, "notes": ["The hyperfine field rests on the calculated magnetic order, leaves out its orbital and dipolar parts, which can be as large, and isn't given as a value. It has hardly been tested at this nucleus, and may be several times off.", "Spin–orbit coupling is left out, which can move the gradients at and beside Ir. In our tests it moved some heavy elements' by next to nothing, and Bi's in Bi₂Se₃ by over half.", "The gradients are those of the magnetic state, whose order, uneven filling of the orbitals or slight distortion can give a site a gradient or an asymmetry that the structure's symmetry forbids.", "The gradient at Ir depends on how its open d shell is filled, which spin–orbit coupling, left out here, can change. In our tests on four salts of Fe with nearly degenerate d orbitals, the splittings were mostly 1.6 to 3 times too large.", "The remaining notes are on the crystal's structure and ground state.", "The magnetic orders were compared without spin–orbit coupling, which is strong on Ir, and can change which is lowest.", "r²SCAN can choose the wrong magnetic order, or give one to a crystal that really has none."], "caution": "The crystal's structure or ground state is in some doubt; see the notes after the results.", "values": {"sites": {"Ir": {"isomer_shift_mm_per_s": -1.03, "quadrupole_splitting_mm_per_s": -4.6, "Vzz_1e21_V_per_m2": -29.1, "asymmetry": 0.4, "Vzz_axis": "at 78° to its shortest bond (to O)", "contact_hyperfine_field_T": null}}}, "structure": {"cell": {"a": 10.271, "c": 12.127}, "sites": [["Ba", "18e", 0.3638, 0, 0.25], ["Sr", "6a", 0, 0, 0.25], ["Ir", "6b", 0, 0, 0], ["O", "36f", 0.0198, 0.1721, 0.4]], "relaxed_in": "r²SCAN", "starting_structure": "a guess, made by putting other elements into another crystal's structure, and relaxing or resizing it with learned potentials"}, "ground_state": {"method": "r²SCAN", "program": "dft", "energy_above_hull_meV_per_atom": 0, "magnetic_order": "ferromagnetic", "kind_of_order_is_decided_in_this_method": false}, "notes_on_the_results": {"notes": ["The parameters are for atoms at rest. Velocities are for the γ ray of 73 keV. The splitting has the sign of eQVzz, for the ground level's tabulated quadrupole moment Q of +751 mb (Stone, IAEA, INDC(NDS)-0833, 2021).", "At Ir the calculation gives a contact hyperfine field of −29.9 T, counted as positive along the crystal's net spin moment.", "By Löwdin's projections in the DFT code, Ir's d orbitals hold 7.07 electrons, and dxy + dx²−y² − (dxz + dyz)/2 − dz² is −0.49, with z along the axis of Vzz. These counts move charge from anions to cations, so they compare only between sites with like neighbours, and to about 0.03 electron. A positive imbalance makes Vzz more positive, but uneven p orbitals, which aren't counted, often outweigh it.", "The isomer shift is against Ir metal, from the density at the nucleus by a straight line that is fitted to the measured shifts of 7 sites. So few sites make the known error itself unsure, and five of them are complex ions, which we calculated in salts of our own choice.", "The remaining notes are on the crystal's structure and ground state.", "The magnetic order is undecided, since the lowest states are too close to rank with confidence.", "A distortion to a lower symmetry strains the crystal by up to 0.7% and shifts atoms by up to 0.04 Å, which is averaged out in the structure that is given.", "Without a U, the gap in r²SCAN of a compound with moments on an open d shell can be several times too narrow.", "We don't give the band gap with spin–orbit coupling, which is in doubt."]}, "run_times": {"this_property": ["r²SCAN single point with electric field gradients (22 atoms, 108 k-points, spin-polarised): 3.7 min on 4 vCPUs (Intel Xeon).", "r²SCAN single point (22 atoms, 108 k-points, spin-polarised): 53 s on 16 vCPUs (AMD EPYC).", "Together these used 29 vCPU-minutes."]}}